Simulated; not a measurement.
{"property": "capture of carriers at a defect's level", "host": "wurtzite GaN", "formula": "GaN", "space_group": "P6_3mc", "defect": "S on a site of N next to an interstitial F", "symbol": "S_N–F_i", "level": "(+2/+1)", "method": "Every value is calculated by DFT, and not measured, in our plane-wave PAW DFT code. Each is under its method's name: the screened hybrid HSE06; DD-r²SCAN, which is r²SCAN with a share of 1/ε∞ = 0.184 of unscreened exact exchange; the middle-range hybrid HISS; or plain r²SCAN, whose gap is too narrow. The cell has 156 sites, on r²SCAN's lattice, with one mean-value k-point and smooth cutoffs centred on 510 eV (HSE06 and HISS) and 570 eV (DD-r²SCAN and r²SCAN). Each charge's start came from a search of many sites, shapes and spins in r²SCAN and HSE06, on an earlier build. HSE06 relaxed those starts. To find two states that a downhill path joins, one charge's structure is then given the other charge and relaxed. Each method relaxed both states at those spins, and followed each along the line through the minima, with closed shells kept unpolarised. Lower electronic states were searched for at both minima's structures, and not at the other points. The points take a looser SCF tolerance than the default, which moved a test's energy by under 0.2 meV. Where the carrier leaves its orbital on the defect, the difference of the two curves is extended as a straight line. Levels have Kumagai and Oba's correction (Phys. Rev. B 89, 195205), and count from that method's own band edges. The ions beyond the cell are added, as a second vibration that a point charge displaces, to the relaxation energies, Huang–Rhys factors, light, barriers and cross-sections. Cross-sections follow Alkauskas, Yan and Van de Walle (Phys. Rev. B 90, 075202), on each method's anharmonic curves. All take HSE06's electron–phonon coupling with the bands within 26 meV of the edge, uncorrected for the cell's charge, and a point charge's Sommerfeld factor at HSE06's harmonic mean mass. That analysis is by our own code. There is no spin–orbit coupling, dispersion term, vibrational entropy or narrowing of the gap by vibrations.", "lab_check": {"result": "This kind missed most of the marks that were set before it was compared with measurements. Only its levels passed. The figures are HSE06's, mostly for Si, Ge and GaN, and no gate oxide or silicon nitride was checked.", "levels": "Passed in HSE06 and DD-r²SCAN, and missed in the other two. 55 of 57 were found, and missed by 0.13 eV on average (10% of the gap), and by up to 0.67. DD-r²SCAN's missed by 0.13, HISS's by 0.18 and r²SCAN's by 0.28. Differences within a host missed by 0.14 eV, which is 90% of their mean size, though those over 0.2 eV had the right sign in 93% of pairs. The only three in oxides (Ga₂O₃ and ZnO) were all about 0.4 eV too shallow (34 to 71% of their depth). HSE06's gaps of GaN and AlN are 8% too narrow, and the other hybrids' 5 to 16% too wide. Oxides' gaps may be further off.", "relaxation_energies": "Missed. 20 were too large by 0.17 eV on average (53% of the measured mean), as an offset and not a factor, and the other hybrids' were larger still. In GaN about 0.07 eV of that comes from how the measured ones are defined. Changes within a host were good to 28%, and those over 0.1 eV had the right sign in 96% of pairs. Ten phonon energies were 37% too low, largely as they leave out the ions beyond the cell.", "light": "Missed. All 16 energies were too low, by 0.45 eV on average (17%; DD-r²SCAN's missed by 12% and HISS's by 11%) and by up to 1.3 in ZnO, though changes over 0.2 eV within a host all had the right sign. Ten widths in GaN were within 11% on average, but their order was unreliable.", "cross_sections": "Missed badly. 30 of 44 got a value. The 16 that release under three times their relaxation energy were off by a median factor of 10, and by up to 10⁵. The other 14 were off by a median factor of about 6,000, and by up to 10¹⁰ or more, nearly all too low, as were all 7 at attractive centres.", "barriers": "Missed. The cross-sections' own had a value for only 11, which missed by 0.02 eV on average, or as much as their size. Of the 16 classical barriers on the curves, 8 were under 0.1 eV, and the rest were 0.12 to 2.3 eV. So a high barrier or a small cross-section here doesn't show that the real capture is slow."}, "known_error": "A random sample, of 69 levels of 25 defects, was repeated in HSE06 in a cell about twice as large, at one k-point. In gaps over 2 eV the levels moved by 0.3% of the gap on average, the relaxation energies by 1.5% of their mean and the barriers by 5% of theirs. In narrower gaps those were 1.3%, 7% and 27%, the last mostly in a few cases. Cross-sections typically moved under twofold, but at worst by over 10⁵ (in Ge). By the later, fuller set of those repeats, about one in nine distances between the minima, and one in seven Huang–Rhys factors, moved by 10% or more. Searching 26 crossings in all coordinates changed their barriers by about 20% of their mean, and lowered 5 by over 0.1 eV. In a small cell, VASP's HSE06 repeated 172 sums of the two relaxation energies to 0.3% of their mean in the wider gaps, and to 0.5% in the narrower. In one more it ended in another electronic state, and was 55% higher. A barrier that rests on an extended curve is rough. Searching 61 defects again, with three times the random moves, found a lower state at 7 of their 183 stable charges (4%).", "definitions": "Q is the mass-weighted distance along the straight line from the higher charge's minimum (x = 0) to the lower's (x = 1). A charge's relaxation energy is its energy at the other's structure above its own minimum. Its phonon energy is from the cell's curvature along Q about that minimum, and its Huang–Rhys factor counts the phonons in its relaxation. A barrier on the curves is the least classical energy at which the two states meet, with the carrier at its band's edge. Tunnelling or a crossing off the line can make a real activation energy far lower, and a repulsive centre's field adds to it. Marcus's is (released − λ)²/4λ, for the mean relaxation energy λ, where the two are within twofold. A capture is inverted if it releases more than the final charge's relaxation energy. Light's energies are vertical ones, between the level and that band's edge. They're given where they lie in the gap and both charges keep the carrier on the defect, and don't show that it glows. A width is at half height, for a Gaussian. It takes one vibration along the line for all those in the cell, and so is narrower than they would give wherever soft and stiff ones both take part. A cross-section is for direct capture by many phonons alone, into one final structure, and is the coefficient over √(3kT/m), with the density-of-states mass. It leaves out capture through excited or hydrogen-like states, other vibrations, Auger capture and light, so a real one can be far larger. The carrier is taken to be in its band, though many oxides trap holes by themselves. A host's atom between the sites, with an empty site beside it, has sometimes just swung aside by about 1 Å, with its bonds whole. A small v is a vacancy.", "notes_with_values_in_HSE06_unless_they_name_another_method": ["Some of these results are doubtful; see the notes after them."], "band_gap_eV": {"HSE06": 3.21, "DD-r²SCAN": 3.69, "HISS": 4.06, "r²SCAN": 2.36}, "level_above_valence_band_eV": {"HSE06": 0.35, "DD-r²SCAN": 0.32, "HISS": 0.6, "r²SCAN": -0.36}, "distance_between_the_minima_u½Å": {"HSE06": 5.75, "DD-r²SCAN": 5.59, "HISS": 5.39, "r²SCAN": 5.93}, "longest_move_of_an_atom_Å": {"HSE06": 1.16, "DD-r²SCAN": 1.13, "HISS": 1.09, "r²SCAN": 1.2}, "part_of_each_relaxation_energy_from_ions_beyond_the_cell_eV": 0.14, "states": [{"charge": 2, "net_spin_μB": 0, "structure_in_HSE06": "One S lies on a 4-fold site of N, with 4 Ga at 2.25 to 2.26 Å. One F lies 0.95 Å from a 4-fold site of N, with 1 N at 1.49 Å and 1 Ga at 1.88 Å. Those two atoms are 3.77 Å apart. Of the host's other atoms, these have drawn apart: Ga–N from 1.95 to 3.18 Å.", "relaxation_energy_eV": {"HSE06": 1.63, "DD-r²SCAN": 1.54, "HISS": 2.09, "r²SCAN": 0.83}, "phonon_energy_meV": {"HSE06": 31, "DD-r²SCAN": 31, "HISS": 34, "r²SCAN": 28}, "Huang_Rhys_factor": {"HSE06": 50.0, "DD-r²SCAN": 47.0, "HISS": 58.0, "r²SCAN": 26.0}}, {"charge": 1, "net_spin_μB": 1, "structure_in_HSE06": "One S lies on a 4-fold site of N, with 4 Ga at 2.24 to 2.28 Å and 1 F at 2.72 Å. One F lies between the sites, with 3 Ga at 1.84 to 2.33 Å and 2 N at 2.22 to 2.39 Å. Those two atoms are 2.72 Å apart. Of the host's other atoms, these have drawn apart: Ga–N from 1.95 to 2.92 Å.", "relaxation_is_a_rough_one_from_an_extended_curve_in": "HSE06, DD-r²SCAN, HISS and r²SCAN", "relaxation_energy_eV": {"HSE06": 3.44, "DD-r²SCAN": 3.56, "HISS": 3.95, "r²SCAN": 2.92}, "phonon_energy_meV": {"HSE06": 32, "DD-r²SCAN": 33, "HISS": 34, "r²SCAN": 31}, "Huang_Rhys_factor": {"HSE06": 110.0, "DD-r²SCAN": 110.0, "HISS": 110.0, "r²SCAN": 91.0}}], "electron_capture": {"reaction": "S_N–F_i(+2) + e⁻ → S_N–F_i(+1)", "centre": "attractive", "energy_released_eV": {"HSE06": 2.87, "DD-r²SCAN": 3.37, "HISS": 3.46, "r²SCAN": 2.72}, "barrier_rests_on_an_extended_curve_in": "DD-r²SCAN, HISS and r²SCAN", "barrier_on_the_curves_eV": {"HSE06": 0.04, "DD-r²SCAN": 0.0, "HISS": 0.02, "r²SCAN": 0.01}, "Marcus's_barrier_eV": {"HISS": 0.02}, "no_cross_section": "No usable electron–phonon coupling was obtained."}, "hole_capture": {"reaction": "S_N–F_i(+1) + h⁺ → S_N–F_i(+2)", "centre": "repulsive", "energy_released_eV": {"HSE06": 0.35, "DD-r²SCAN": 0.32, "HISS": 0.6, "r²SCAN": -0.36}, "Marcus's_barrier_eV": {"HISS": 0.49}, "no_cross_section": "No usable electron–phonon coupling was obtained."}, "agreement_between_methods": {"the_level_lies": {"in the gap's lower half": "HSE06, DD-r²SCAN and HISS", "outside the gap": "r²SCAN"}, "the_lower_barrier_on_the_curves_is": {"the electron's": "HSE06, DD-r²SCAN, HISS and r²SCAN"}, "the_electron's_capture_is": {"not inverted": "HSE06, DD-r²SCAN, HISS and r²SCAN"}, "the_hole's_capture_is": {"not inverted": "HSE06, DD-r²SCAN, HISS and r²SCAN"}, "range_of_λ_among_the_hybrids_as_percent_of_its_mean": 18}, "atoms_in_HSE06": {"orbital_that_takes_the_carrier": "By Löwdin's projections at x = 0.5 and one k-point, which can make like atoms differ, it has 64% on N1 (mostly p), 16% on F1 (mostly p) and 6% on N5 (mostly p), and 4% on the half of the atoms that is furthest from the defect.", "bonds_and_near_distances_that_change_most_Å_from_+2_to_+1": ["N1–F1 1.494 → 2.221", "Ga6–F1 2.340 → 1.966", "Ga7–N1 2.021 → 1.914", "Ga6–N4 1.936 → 1.996", "Ga9–N3 1.952 → 1.895", "Ga8–N1 1.958 → 1.901"], "columns": "atom | place at x = 0, in Å from the defect's middle | move to x = 1, in Å | moments at x = 0 and 1, in μB | Bader charges likewise", "nearest_atoms": ["S1 | 1.11 0.88 1.24 | 0.02 0.01 0.01 | 0.00 0.00 | -1.06 -1.04", "F1 | -1.11 -0.88 -1.24 | 0.35 0.55 0.96 | 0.00 0.07 | -0.56 -0.81", "N1 | -2.56 -0.65 -1.53 | 0.03 -0.09 -0.03 | 0.00 0.73 | -0.81 -1.23", "Ga1 | 0.04 -2.17 -0.50 | -0.15 0.14 -0.05 | 0.00 0.01 | 1.73 1.75", "Ga2 | 1.18 -1.22 2.06 | -0.01 -0.02 -0.01 | 0.00 0.00 | 1.63 1.62", "Ga3 | -0.72 1.95 1.99 | -0.01 -0.01 -0.01 | 0.00 0.00 | 1.63 1.62", "Ga4 | 2.96 1.96 2.00 | 0.00 0.00 0.00 | 0.00 0.00 | 1.63 1.63", "Ga5 | 1.12 0.87 -1.03 | -0.04 -0.01 -0.01 | 0.00 0.00 | 1.66 1.68", "Ga6 | -2.19 1.12 -0.69 | 0.05 -0.12 -0.03 | 0.00 0.01 | 1.72 1.79", "N2 | 1.29 -1.02 -1.37 | -0.01 -0.01 -0.06 | 0.00 0.00 | -1.65 -1.67", "Ga7 | -2.17 -0.90 -3.49 | 0.07 -0.03 0.08 | 0.00 0.03 | 1.72 1.70", "N3 | -0.43 -1.95 1.31 | 0.01 -0.08 0.06 | 0.00 0.00 | -1.67 -1.66", "Ga8 | -3.79 -1.91 -0.66 | 0.03 0.01 -0.02 | 0.00 0.03 | 1.69 1.69", "N4 | -2.13 0.90 1.23 | -0.05 0.04 0.04 | 0.00 0.00 | -1.67 -1.65", "N5 | -5.30 -0.92 -1.35 | -0.02 -0.01 0.01 | 0.00 0.04 | -1.67 -1.67", "Ga9 | -0.49 -3.79 1.95 | 0.01 -0.03 0.01 | 0.00 0.00 | 1.69 1.69"]}, "curves_in_HSE06": {"columns": "x | Q in u½Å | the cell's energy in eV above its own minimum, of S_N–F_i(+2) | of S_N–F_i(+1). Brackets mark a point that the curve leaves out, as one charge's electrons are changing their state there or before it, and a dash one that wasn't obtained.", "points": ["-0.88 | -5.05 | 2.757 | (5.732)", "-0.65 | -3.75 | 1.421 | (4.413)", "-0.40 | -2.29 | 0.564 | (3.569)", "-0.19 | -1.07 | 0.135 | (3.148)", "0.00 | 0.00 | 0.000 | (3.006)", "0.10 | 0.58 | 0.040 | 2.749", "0.20 | 1.15 | 0.158 | 2.216", "0.30 | 1.73 | 0.338 | 1.707", "0.40 | 2.30 | 0.558 | 1.258", "0.50 | 2.88 | 0.792 | 0.879", "0.60 | 3.45 | 1.012 | 0.570", "0.70 | 4.03 | 1.197 | 0.327", "0.80 | 4.60 | 1.332 | 0.149", "0.90 | 5.18 | (1.421) | 0.038", "1.00 | 5.75 | (1.490) | 0.000", "1.19 | 6.85 | (1.673) | 0.156", "1.37 | 7.89 | (2.041) | 0.618", "1.55 | 8.92 | (2.675) | 1.412", "1.74 | 9.99 | (3.601) | 2.593"]}, "host_crystal": {"primitive_cell_Å": ["3.1839 0.0000 0.0000", "-1.5920 2.7574 0.0000", "0.0000 0.0000 5.1846"], "supercell_matrix": [[3, -1, 1], [-2, -3, 2], [1, -2, -2]], "nearest_image_Å": 12.6, "means_over_directions_in_r²SCAN": {"optical_permittivity": 5.43, "static_permittivity": 9.95, "mean_longitudinal_optical_phonon_meV": 91}, "masses_of_one_band_and_valley_in_HSE06": {"electron": {"density_of_states": 0.2, "harmonic_mean": 0.2}, "hole": {"density_of_states": 1.4, "harmonic_mean": 0.51}}}, "notes_on_the_results": {"notes_with_values_in_HSE06_unless_they_name_another_method": ["This S_N–F_i(+2) lies 0.58 eV above the lowest that was found at that charge, and so is metastable. The level between the two charges' lowest states is at 0.93 eV from the valence band's edge.", "At the other charge's structure S_N–F_i(+2) has a lower electronic state than the one whose values are given: by 0.62 eV in HSE06 (net spin 0 μB), 0.75 eV in DD-r²SCAN (net spin 0 μB), 0.80 eV in HISS (net spin 0 μB) and 0.46 eV in r²SCAN (net spin 0 μB).", "In S_N–F_i(+2) the parts have moved apart.", "S_N–F_i(+1) is never the lowest charge (a negative U), by at least 0.45 eV: +2 and 0 are equal at 0.48 eV from the valence band's edge.", "In the search for starts this pair at +1 lay above its separated parts at every Fermi level, so there it isn't bound, and would last only while they can't move.", "In HSE06 the relaxation energy of S_N–F_i(+2) is from a calculated point that the curves leave out, where the carrier has partly spread. The extended curve passes above it, at 1.84 eV, since the spreading lowers that point and the extension can overshoot.", "In HSE06, DD-r²SCAN, HISS and r²SCAN an atom moves by over 0.6 Å, so one straight vibration describes the change only roughly.", "In DD-r²SCAN the relaxation energy of S_N–F_i(+2) is from a calculated point that the curves leave out, where the carrier has partly spread. The extended curve passes above it, at 1.74 eV, since the spreading lowers that point and the extension can overshoot.", "In r²SCAN the level lies outside the gap, so one of the two charges would give up its carrier to a band.", "In r²SCAN the relaxation energy of S_N–F_i(+2) is from a calculated point that the curves leave out, where the carrier has partly spread. The extended curve passes above it, at 1.23 eV, since the spreading lowers that point and the extension can overshoot."]}, "run_times": ["HSE06 relaxation and search for lower electronic states in our DFT code, 4 runs (157 atoms): 21 to 37 s each on one H100.", "HSE06 in our DFT code: both charges' relaxations, the points of both curves, and the searches for lower electronic states (157 atoms): 246 s on one H100.", "HSE06 relaxation of the perfect supercell, and band edges in the primitive cell, in our DFT code (156 atoms): 16 s on one H200.", "DD-r²SCAN in our DFT code: both charges' relaxations, the points of both curves, and the searches for lower electronic states (157 atoms): 313 s on one H100.", "DD-r²SCAN relaxation of the perfect supercell, and band edges in the primitive cell, in our DFT code (156 atoms): 23 s on one H200.", "HISS in our DFT code: both charges' relaxations, the points of both curves, and the searches for lower electronic states (157 atoms): 413 s on one H100.", "HISS relaxation of the perfect supercell, and band edges in the primitive cell, in our DFT code (156 atoms): 27 s on one H200.", "r²SCAN in our DFT code: both charges' relaxations, the points of both curves, and the searches for lower electronic states (157 atoms): 1,418 s on 32 vCPUs (Intel Xeon 6975P-C).", "r²SCAN relaxation of the perfect supercell, and band edges in the primitive cell, in our DFT code (156 atoms): 24 s on 32 vCPUs (AMD EPYC)."]}